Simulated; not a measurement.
{"formula": "Ir6Zn5Si", "space_group": "Immm", "property": "orbital make-up of the electronic states", "method": {"name": "r²SCAN, with Löwdin's projections of the states", "program": "our DFT code", "known_error": "In our tests on 61 crystals, our DFT code and VASP agreed within 0.05 eV on a centre and 1 point on a share nine times in ten, but another choice of orbitals often changes a share by 10 to 60% of itself, and typically moves a centre by 0.1 eV, or by 0.3 for an early metal's d and 0.7 for a metal's p."}, "notes": ["Our DFT code projects the states on free atoms' orbitals, made orthogonal by Löwdin's method, and our own script averages over energy, so counts and shares are approximate.", "A shell's centre is the mean energy of the middle 80% of its filled states, over all its element's atoms, and its marks are the means around their 10% and 90% points. Its count includes its share of the bonds, so a formally empty shell has one too.", "In our tests against measurement (in arXiv:1505.05245 and arXiv:2007.11150), r²SCAN put the d states of Zn and Cd 1.6 to 3.2 eV too high.", "Energies are from the Fermi level, and states are counted down to −12 eV, or −17 for Zn 3d and Si 3p. A shell may have gaps between its marks, so its centre is a mean and needn't be a level. Weight in a distant band can pull a mark far out, and the centre too.", "Densities of states are of both spins, and are converged to about 5%, except beside narrow peaks and in dips. Those at the Fermi level are averaged over about 0.1 eV, so beside a steep edge they take in its tail.", "The rest of the states lies in shells that aren't named, such as most elements' outer s, or in no orbital, as between the atoms. Most metals' empty p shells aren't projected on, so their neighbours' counts and shares take in part of that weight.", "These states are calculated without spin–orbit coupling, which would split Ir 5d."], "values": {"filled_shells": {"Ir 5d": {"electrons_per_atom": 8.4, "centre_eV": -2.65, "lower_mark_eV": -6.0, "upper_mark_eV": -0.6}, "Zn 3d": {"electrons_per_atom": 10.0, "centre_eV": -6.99, "lower_mark_eV": -7.5, "upper_mark_eV": -5.7}, "Si 3p": {"electrons_per_atom": 2.9, "centre_eV": -5.21, "lower_mark_eV": -8.1, "upper_mark_eV": -1.7}}, "states_at_the_fermi_level_per_eV_per_atom": 0.3, "mean_states_per_eV_per_atom_in_ranges_from_the_fermi_level": {"−1.5 to 0 eV": 0.96, "−0.3 to 0 eV": 0.48, "0 to 0.3 eV": 0.26, "0 to 1.5 eV": 0.19}, "shares_at_the_fermi_level_percent": {"Ir 5d": 71, "Si 3p": 4, "Zn 3d": 3, "the rest": 23}, "states_at_the_fermi_level_per_eV_per_atom_of_its_element": {"Ir 5d": 0.42, "Zn 3d": 0.022, "Si 3p": 0.14}}, "structure": {"cell": {"a": 4.216, "b": 6.017, "c": 12.659}, "sites": [["Ir", "4g", 0, 0.2649, 0], ["Ir", "8l", 0, 0.242, 0.3399], ["Zn", "2b", 0, 0.5, 0.5], ["Zn", "4i", 0, 0, 0.1658], ["Zn", "4j", 0.5, 0, 0.324], ["Si", "2c", 0.5, 0.5, 0]], "relaxed_in": "r²SCAN", "starting_structure": "a calculated one from the Alexandria database"}, "ground_state": {"method": "r²SCAN", "program": "our DFT code", "energy_above_hull_meV_per_atom": 4, "magnetic_order": "none"}, "notes_on_the_results": {"notes": ["Within 1.5 eV of the Fermi level the density of states, per eV and atom and averaged over about 0.1 eV, is highest (1.20) at −0.65 eV. Within 1.5 eV of the Fermi level it is lowest (0.14) at +1.25 eV."]}, "run_times": {"this_property": ["Our DFT code, r²SCAN single point with density of states (12 atoms, 9×9×9 k-mesh, 16×16×16 k-mesh for the density of states): 46 s on 16 vCPUs (AMD EPYC)."]}}